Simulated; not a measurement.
{"conductor": "CuAl2 (θ phase)", "space_group": "I4/mcm (140)", "shape": "a free-standing (101) film with both faces ending in Al that, as cut, lies 0.34 Å above the next layer, of Cu", "atoms_in_the_bare_cut's_repeat": "Al8Cu4", "cover_on_the_upper_face": "H", "nominal_thickness_nm_at_r²SCAN's_lattice": 0.75, "series": ["The (101) films of CuAl2 (θ phase) with both faces ending in Al that, as cut, lies 0.34 Å above the next layer, of Cu, with H on the upper face", "Covers on the 0.75 nm (101) film of CuAl2 (θ phase) with both faces ending in Al that, as cut, lies 0.34 Å above the next layer, of Cu"], "about": "The ballistic conductance counts the channels that are open along the current, with the atoms at rest. It's the most that this perfect periodic structure could pass, with ideal contacts, and isn't a resistivity: a real line conducts far less once it's longer than a mean free path, and roughness can scatter its surface's states most.", "method": "Plane-wave PAW DFT in VASP, in r²SCAN, PBEsol and RPBE, at 450 eV, with the datasets H, Al and Cu, about 13 Å of vacuum and no dipole correction. The structure is r²SCAN's, and in PBEsol and RPBE it's scaled evenly to that method's own bulk volume, without being relaxed again. The self-consistent run, which gives the work function, has a Gaussian smearing of 0.06 eV, and k-points that span 60 Å or more. In its fixed potential we took the bands and their slopes at 192 k-points in r²SCAN. Our own script then continued each level linearly across its cell of that mesh, found the chemical potential at 300 K, and averaged the number of open channels over the electrons' energies. The bulk's values are calculated likewise, along the same direction. The nominal thickness is that of a layer that holds the conductor's atoms at the bulk's mean volume for an atom. The adsorption energy is over the bare film and half of a molecule of H2, at 0 K and with no zero-point energy, so a negative one binds. 1 fΩ m² is 10⁻¹⁵ Ω m², and one quantum is 77.5 µS.", "structure_found_by": "It's a flat cut through the crystal. It keeps r²SCAN's bulk lattice along its plane, in the shortest repeat. PBEsol relaxed all its atoms, both as cut and from a shaken start with no symmetry. The shaken one ended no lower, to within 5 meV, so r²SCAN then relaxed the other. Longer repeats and other packings weren't searched, so it needn't be the lowest form, and a real film might reconstruct or break up. One H atom in each repeat was then set on the upper face at 6 places in turn, and the whole film was shaken and relaxed in PBEsol. Those ended up to 0.55 eV apart, and r²SCAN relaxed the lowest, in any symmetry that it nearly had and that cost it no energy. Other coverages, other orders and starts beneath the face weren't tried. The cover has one atom in each repeat of the bare film, or 4.3 per nm². It's perfectly ordered, so it changes the bands but scatters nothing. Its atoms lie 4.9 Å apart, in rows that are 4.7 Å apart and run at 0° to [1-1-1] and 52° to [010]. r²SCAN's relaxation has 0.1 eV of smearing, and k-points that span 40 Å or more. With those it also tried a start with parallel moments and one with mixed signs. No moment of 0.1 μB stayed that lowers the cell by 3 meV, so the final runs start with no spin.", "tests": "Our sums gave free electrons' exact conductance within 1% in one, two and three dimensions, but they can miscount at a node or a small gap, usually upwards, unless the mesh there is very fine. Several metals' bulk conductances are within about 1% of those that a second code, our DFT code, gave by another method, and CoSi's and CuAl2's within 3%. A finer mesh moved most tested bulks' by at most about 1%. In seven films, of Cu, Ru, Mo, NiAl, MoP, CoSi and NbAs, a cutoff of 600 eV, 5 Å more vacuum, denser k-points or a finer mesh for the bands moved r²SCAN's conductance by at most 1.1%, its excess energy by 0.4% and its work function by 0.03 eV (0.7%). ", "lab_check": "The conductance hasn't been checked against measurements. The work functions missed our check, on 24 clean faces of ten elements, in films of 1.5 nm or more, against Derry, Kern and Worth's recommended values (as arXiv:1902.07811 quotes them). On average r²SCAN's were 0.28 eV (5.9%) off, PBEsol's 0.20 eV (4.2%) and RPBE's 0.41 eV (8.7%), mostly too low, where our mark was 5%. Their changes between faces were 38 to 43% off, against a mark of 35%, though about 89% had the right sign.", "results": {"r²SCAN": {"ballistic_conductance_along": {"[1-1-1]": {"in_quanta_of_2e2_over_h_per_nm_of_width": 4.73, "per_area_of_the_cross_section_per_fOhm_m2": 0.49, "the_bulk's_per_fOhm_m2": 0.955, "over_the_bulk's": 0.513, "over_the_bare_film's": 0.76, "quanta_with_the_chemical_potential_shifted_by_eV": {"-0.2": 4.85, "-0.1": 4.44, "+0.1": 4.95, "+0.2": 4.33}, "conductivity_over_the_bulk's_if_all_states_had_one_lifetime": 0.274}, "[010]": {"in_quanta_of_2e2_over_h_per_nm_of_width": 4.66, "per_area_of_the_cross_section_per_fOhm_m2": 0.482, "the_bulk's_per_fOhm_m2": 0.928, "over_the_bulk's": 0.519, "over_the_bare_film's": 0.717, "quanta_with_the_chemical_potential_shifted_by_eV": {"-0.2": 5.29, "-0.1": 4.56, "+0.1": 5.51, "+0.2": 5.24}, "conductivity_over_the_bulk's_if_all_states_had_one_lifetime": 0.303}}, "density_of_states_at_the_chemical_potential_per_eV_and_atom_of_the_conductor": 0.361, "the_bulk's_density_of_states": 0.309, "mean_of_the_two_faces'_work_functions_eV": 4.5, "adsorption_energy_eV_per_atom": -0.4}, "PBEsol": {"lengths_scaled_by": 1.0025, "ballistic_conductance_along": {"[1-1-1]": {"in_quanta_of_2e2_over_h_per_nm_of_width": 4.9, "per_area_of_the_cross_section_per_fOhm_m2": 0.506, "the_bulk's_per_fOhm_m2": 0.983, "over_the_bulk's": 0.515, "over_the_bare_film's": 0.758, "quanta_with_the_chemical_potential_shifted_by_eV": {"-0.2": 5.03, "-0.1": 4.77, "+0.1": 4.94, "+0.2": 4.51}, "conductivity_over_the_bulk's_if_all_states_had_one_lifetime": 0.282}, "[010]": {"in_quanta_of_2e2_over_h_per_nm_of_width": 4.71, "per_area_of_the_cross_section_per_fOhm_m2": 0.486, "the_bulk's_per_fOhm_m2": 0.954, "over_the_bulk's": 0.509, "over_the_bare_film's": 0.706, "quanta_with_the_chemical_potential_shifted_by_eV": {"-0.2": 5.45, "-0.1": 4.74, "+0.1": 5.51, "+0.2": 5.52}, "conductivity_over_the_bulk's_if_all_states_had_one_lifetime": 0.297}}, "density_of_states_at_the_chemical_potential_per_eV_and_atom_of_the_conductor": 0.379, "the_bulk's_density_of_states": 0.327, "mean_of_the_two_faces'_work_functions_eV": 4.47, "adsorption_energy_eV_per_atom": -0.4}, "RPBE": {"lengths_scaled_by": 1.0202, "ballistic_conductance_along": {"[1-1-1]": {"in_quanta_of_2e2_over_h_per_nm_of_width": 4.91, "per_area_of_the_cross_section_per_fOhm_m2": 0.498, "the_bulk's_per_fOhm_m2": 0.971, "over_the_bulk's": 0.513, "over_the_bare_film's": 0.784, "quanta_with_the_chemical_potential_shifted_by_eV": {"-0.2": 4.87, "-0.1": 4.73, "+0.1": 4.84, "+0.2": 4.51}, "conductivity_over_the_bulk's_if_all_states_had_one_lifetime": 0.284}, "[010]": {"in_quanta_of_2e2_over_h_per_nm_of_width": 4.68, "per_area_of_the_cross_section_per_fOhm_m2": 0.475, "the_bulk's_per_fOhm_m2": 0.943, "over_the_bulk's": 0.504, "over_the_bare_film's": 0.716, "quanta_with_the_chemical_potential_shifted_by_eV": {"-0.2": 5.28, "-0.1": 4.64, "+0.1": 5.45, "+0.2": 5.52}, "conductivity_over_the_bulk's_if_all_states_had_one_lifetime": 0.286}}, "density_of_states_at_the_chemical_potential_per_eV_and_atom_of_the_conductor": 0.397, "the_bulk's_density_of_states": 0.335, "mean_of_the_two_faces'_work_functions_eV": 4.33, "adsorption_energy_eV_per_atom": -0.18}}, "agreement_on_the_conductance_per_area": {"[1-1-1]": {"range_across_methods_as_percent_of_their_mean": 3, "it_is": "below the bulk's in every method"}, "[010]": {"range_across_methods_as_percent_of_their_mean": 2, "it_is": "below the bulk's in every method"}}, "inside_the_film": {"about": "In r²SCAN. The shares of the conductance along [1-1-1] weigh each state by its projections on the atoms' spheres, which favour d orbitals.", "layers": 12, "spacings_of_the_top_layers_in_the_bulk_and_here_A": [[0.34, 0.148], [0.34, 0.57], [1.192, 1.092]], "the_cover": {"atoms_per_nm2": 4.3, "height_over_the_conductor's_highest_atom_A": 1.09, "bonds_within_1.25_times_its_shortest_A": {"Cu": [1.68], "Al": [1.72]}, "percent_of_the_conductance": 1.0}, "percent_of_the_conductance_by_layer_from_the_top": [["Al", 4.4], ["Cu", 11.5], ["Al", 5.4], ["Al", 4.7], ["Cu", 13.1], ["Al", 5.7], ["Al", 5.5], ["Cu", 15.1], ["Al", 5.4], ["Al", 5.7], ["Cu", 15.7], ["Al", 6.8]]}, "structure_in_r²SCAN": {"repeat_A": [[4.8699, 0.0, 0.0], [1.1798, 4.7248, 0.0]], "currents'_directions": {"[1-1-1]": [1.0, 0.0, 0.0], "[010]": [0.616, -0.788, 0.0]}, "atoms_A": [["Al", 1.836, 3.495, 7.566], ["Cu", 4.247, 3.28, 7.844], ["Al", 3.054, 1.064, 8.238], ["Al", 0.675, 1.712, 9.387], ["Cu", 0.644, 4.248, 9.733], ["Al", 3.073, 3.599, 10.076], ["Al", 3.071, 1.136, 11.245], ["Cu", 1.828, 5.237, 11.633], ["Al", 0.678, 3.013, 11.905], ["Al", 3.163, 3.661, 12.997], ["Cu", 1.925, 1.455, 13.567], ["Al", -0.545, 1.331, 13.715], ["H", 0.786, 1.424, 14.806]]}, "run_times": ["r²SCAN relaxation of a bulk crystal, in VASP, 2 runs (6 atoms): 89 to 274 s each on 16 vCPUs (AMD EPYC).", "r²SCAN bands of a bulk crystal, in VASP (6 atoms): 454 s on 32 vCPUs (AMD EPYC).", "PBEsol relaxation of a bulk crystal, in VASP, 2 runs (6 atoms): 40 to 126 s each on 16 vCPUs (AMD EPYC).", "PBEsol bands of a bulk crystal, in VASP (6 atoms): 163 s on 32 vCPUs (AMD EPYC).", "RPBE relaxation of a bulk crystal, in VASP, 2 runs (6 atoms): 39 to 134 s each on 16 vCPUs (AMD EPYC).", "RPBE bands of a bulk crystal, in VASP (6 atoms): 176 s on 32 vCPUs (Intel Xeon).", "PBEsol relaxation of a film, in VASP, 9 runs (12 to 13 atoms): 77 to 1,401 s each on 16 vCPUs (AMD EPYC, Intel Xeon).", "r²SCAN relaxation of a film, in VASP, 2 runs (12 to 13 atoms): 1,413 to 1,890 s each on 16 vCPUs (AMD EPYC).", "r²SCAN single point of a film, in VASP, 5 runs (12 to 13 atoms): 504 to 1,149 s each on 16 vCPUs (AMD EPYC).", "r²SCAN bands of a film, in VASP, 2 runs (12 to 13 atoms): 2,214 to 2,462 s each on 16 vCPUs (AMD EPYC, Intel Xeon).", "r²SCAN single point of a bulk crystal, in VASP (6 atoms): 429 s on 16 vCPUs (Intel Xeon).", "PBEsol bands of a film, in VASP, 2 runs (12 to 13 atoms): 944 to 1,012 s each on 16 vCPUs (AMD EPYC).", "PBEsol single point of a bulk crystal, in VASP (6 atoms): 196 s on 16 vCPUs (AMD EPYC).", "RPBE bands of a film, in VASP, 2 runs (12 to 13 atoms): 557 to 1,034 s each on 16 vCPUs (AMD EPYC).", "RPBE single point of a bulk crystal, in VASP (6 atoms): 186 s on 16 vCPUs (AMD EPYC).", "PBEsol relaxation of a film, in VASP, which ended unfinished, 2 runs (13 atoms): 1,169 to 1,680 s each on 16 vCPUs (AMD EPYC, Intel Xeon).", "r²SCAN relaxation of a molecule, in VASP, 2 runs (2 atoms): 26 to 31 s each on 16 vCPUs (AMD EPYC).", "r²SCAN single point of a molecule, in VASP (2 atoms): 12 s on 16 vCPUs (AMD EPYC).", "PBEsol single point of a film, in VASP (12 atoms): 275 s on 16 vCPUs (AMD EPYC).", "PBEsol relaxation of a molecule, in VASP, 2 runs (2 atoms): 6 to 11 s each on 16 vCPUs (AMD EPYC, Intel Xeon).", "PBEsol single point of a molecule, in VASP (2 atoms): 7 s on 16 vCPUs (AMD EPYC).", "RPBE single point of a film, in VASP (12 atoms): 289 s on 16 vCPUs (Intel Xeon).", "RPBE relaxation of a molecule, in VASP, 2 runs (2 atoms): 6 to 25 s each on 16 vCPUs (AMD EPYC).", "RPBE single point of a molecule, in VASP (2 atoms): 8 s on 16 vCPUs (AMD EPYC)."]}